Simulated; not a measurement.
{"title": "On ScF₃(100) at its fivefold site, GeCl₄ hands one Cl to one Sc atom, and leaves with one of the surface's halogen atoms", "sort": "barrier of a ligand exchange", "process": "A model of a step in thermal atomic layer etching. Materials and reagents are varied systematically, so this pair needn't be a known or workable etch.", "equation": "F* + GeCl₄ → Cl* + GeFCl₃", "notation": "A star marks what is bound to the surface. Each gas is the one written molecule, though some would condense or form dimers, as those of Al and Ga do strongly.", "surface": "ScF₃(100) at its fivefold site. The reacting atom is one of the top Sc atoms, chosen for its low coordination. It starts with 5 F as neighbours, of which no F is terminal. Only paths that hand the ligand to that atom were searched.", "series": [{"series": "On fluorides and fluorinated surfaces, GeCl₄ hands one Cl to a metal atom, and leaves with one of the surface's halogen atoms", "what_changes": "the surface", "here": "ScF₃(100) at its fivefold site"}, {"series": "On ScF₃(100) at its fivefold site, a reagent hands one Cl to one Sc atom, and leaves with one of the surface's halogen atoms", "what_changes": "the reagent", "here": "GeCl₄"}, {"series": "On ScF₃(100) at its fivefold site, MCl₄ hands one Cl to one Sc atom, and leaves with one of the surface's halogen atoms", "what_changes": "the central atom M", "here": "Ge"}], "method": {"slab": "The slab was cut from the crystal, at r²SCAN+rVV10's lattice, as a stoichiometric and nonpolar one whose ending the learned potential PET-MAD chose. Both its sides were relaxed in r²SCAN+rVV10 before its lowest atoms were held. For this record DFT relaxed all but the 35 held atoms of the slab's 120 (Sc₃₀F₉₀), in a periodic cell of 12.72 by 12.72 Å at 90° (1.62 nm²) that is 30 Å high.", "dft": "Plane-wave PAW DFT, with a cutoff of 570 eV (around which the plane waves fade out), the Γ point alone, Gaussian smearing of 0.02 eV and a dipole correction. Each gas is one molecule in a box, at the same cutoff. Structures were converged on r²SCAN+rVV10's own forces, to 0.03 eV/Å unless a doubt says otherwise, by our optimiser, in which a learned potential only chooses the next point. Each energy is then a single point with a search for lower electronic states, magnetic ones included. The values in HSE06-D3(BJ), rev-vdW-DF2, RPBE and ωB97M-V are such single points on r²SCAN+rVV10's structures, and not those methods' own minima or saddles. RPBE has no dispersion term, so can put a state that dispersion binds, as it does a large adsorbed molecule, far too high.", "search": "Paths were searched with the potential PET-MAD (PET-MAD-S 1.6, learned from r²SCAN without spin), with D3(BJ) added. From 64 choices of reacting atoms it relaxed 207 poses with the bonds half made, tried to climb from 41 of them to saddles, and drove the bonds from 20 other starts, and found 38 paths, repeats included. The choices were of these sorts: Ge goes to a bridging F of the same Sc atom; Ge goes to a terminal F that isn't bonded to that Sc atom. 4 of the lowest paths were then tried in DFT. The record gives one that runs downhill from the gas if there is one, and otherwise the lowest, preferring those without side reactions. Each saddle has a negative curvature in DFT, and was followed down on both sides. A lower path, or another reaction altogether, may exist. Any barrier between the gas and the path's start wasn't searched for in DFT. Where a path's products lie above its saddle, it was ranked mostly by their energy in the potential. The chosen path began with the reagent's centre already on the anion, so DFT also sought the way there, by drawing that bond apart. The given path starts with the steps that it found. The potential also searched for deeper bound states, from about 30 starts in which the ligand had already passed. In r²SCAN+rVV10, none had a rise to the products over 0.1 eV above the path's largest.", "zero_point_terms": "They are harmonic, from the vibrations of 13 atoms at and around the reacting bonds, with all the others held.", "warnings": "The optimiser's points go through the program's interface for dynamics, which can warn of a trajectory's energy whenever the search jumps to an unrelated structure. A real change of electronic state at a given structure shows against its single point, and is then listed as a doubt."}, "known_errors": ["This sort missed our check against the temperatures at which chlorosilanes begin to exchange Cl for F on fluoride powders, which tests only an order. Over 14 cases, the path's highest point over the free reagent in r²SCAN+rVV10 put 16 of 22 like pairs (73%) in the measured order, where the mark was 75% and chance gives 50%. No other reagent or sort of surface was tested. Si(CH₃)₄, which doesn't react, lay above SiCl₄ on 5 of the 5 fluorides that have both values, where the mark was 5 of 6. No single step's measured barrier was found.", "A search with twice the effort and another seed led DFT to a highest saddle or a product over 0.1 eV lower in 8 of 28 repeated cases (by up to 1.19 eV), and to another sort of outcome in 3. On bare oxides alone, it found a lower one in 4 of 7. A finer k-mesh changed 14 cases' energies by 0.003 eV on average (0.4% of their mean size), and by at most 0.01.", "Molecules and crystals passed our check of the changes between like cases, against measured or tabulated enthalpies, which include the vibrations that these energies lack. r²SCAN+rVV10's mean errors, with their shares of the enthalpies' mean size, were 0.17 eV (5%) for 19 sublimations of halides, 0.10 eV (9%) for 13 gaseous dimers and adducts, 0.31 eV (33%) for 9 gas reactions that each exchange two to four F for Cl (half of it from InF₃ alone) and 0.33 eV (35%) for 4 reactions that form gaseous acetylacetonates. In the first two groups its values mostly lie above the enthalpies. On r²SCAN+rVV10's structures the four shares were 4, 8, 50 and 52% in HSE06-D3(BJ); 11, 10, 39 and 46% in rev-vdW-DF2; 43, 42, 41 and 53% in RPBE; 4, 5, 35 and 24% in ωB97M-V.", "Energies are electronic ones, extrapolated to no smearing, with no zero-point, thermal or entropy terms and no spin–orbit coupling. They hold for this slab and coverage, and the slab's size wasn't varied for this case."], "reacting_bonds": {"site_and_mechanism": "Ge goes to a terminal F that isn't bonded to that Sc atom", "bonds_to_form": ["Cl124–Sc23", "Ge121–F112"], "bonds_to_break": ["Ge121–Cl124"]}, "outcome": "Two saddles were found on the path. The step's largest rise is from the adsorbed complex to the products apart.", "values": [{"quantity": "barrier", "definition": "The energy of saddle 2 less that of the adsorbed complex. It's the path's largest rise from a minimum to a later saddle. The path itself starts 0.20 eV above the latter, and no barrier between those two was calculated.", "eV": {"r²SCAN+rVV10": 0.55, "HSE06-D3(BJ)": 0.34, "rev-vdW-DF2": 0.42, "RPBE": 0.05, "ωB97M-V": 0.56}, "agreement": "The slab's 4 methods with dispersion span 0.22 eV, or 40% of r²SCAN+rVV10's value.", "zero_point_term_to_add_eV": {"r²SCAN+rVV10": 0.0}}, {"quantity": "saddle's energy from the gas", "definition": "The energy of saddle 2 less that of the reactants apart. It's negative where the saddle lies below the gas's level.", "eV": {"r²SCAN+rVV10": -0.3, "HSE06-D3(BJ)": -0.23, "rev-vdW-DF2": -0.03, "RPBE": 0.93, "ωB97M-V": -0.28}, "agreement": "The slab's 4 methods with dispersion agree on the sign, and span 0.27 eV, or 90% of r²SCAN+rVV10's value. RPBE, without dispersion, has the opposite sign to r²SCAN+rVV10.", "zero_point_term_to_add_eV": {"r²SCAN+rVV10": 0.02}}, {"quantity": "reverse barrier", "definition": "The energy of saddle 2 less that of the path's end. It's the largest such rise on the way back from the path's end.", "eV": {"r²SCAN+rVV10": 0.22, "HSE06-D3(BJ)": 0.24, "rev-vdW-DF2": 0.19, "RPBE": 0.25, "ωB97M-V": 0.25}, "agreement": "The slab's 4 methods with dispersion span 0.06 eV, or 27% of r²SCAN+rVV10's value.", "zero_point_term_to_add_eV": {"r²SCAN+rVV10": -0.01}}, {"quantity": "largest rise", "definition": "Each method's own largest rise from one state to a later one, between the reactants and the products, among the states that it calculated. In r²SCAN+rVV10 it's from the adsorbed complex to the products apart.", "eV": {"r²SCAN+rVV10": 0.96, "HSE06-D3(BJ)": 0.79, "rev-vdW-DF2": 0.7, "RPBE": 0.93, "ωB97M-V": 0.92}, "agreement": "The slab's 4 methods with dispersion span 0.26 eV, or 27% of r²SCAN+rVV10's value.", "zero_point_term_to_add_eV": {"r²SCAN+rVV10": -0.02}}, {"quantity": "adsorption energy", "definition": "The energy of the adsorbed complex less that of the reactants apart. It's negative where the gas binds. That state is a chemically bound adduct, with Ge121–F111 formed. Only places near the reacting sites were searched.", "eV": {"r²SCAN+rVV10": -0.85, "HSE06-D3(BJ)": -0.57, "rev-vdW-DF2": -0.45, "RPBE": 0.88, "ωB97M-V": -0.84}, "agreement": "The slab's 4 methods with dispersion agree on the sign, and span 0.40 eV, or 47% of r²SCAN+rVV10's value. RPBE, without dispersion, has the opposite sign to r²SCAN+rVV10.", "zero_point_term_to_add_eV": {"r²SCAN+rVV10": 0.03}}, {"quantity": "reaction energy", "definition": "The energy of the products apart less that of the reactants apart. It's negative where the step releases energy. The surface after was relaxed from this path's end, and may not be in its lowest form.", "eV": {"r²SCAN+rVV10": 0.12, "HSE06-D3(BJ)": 0.22, "rev-vdW-DF2": 0.25, "RPBE": 0.42, "ωB97M-V": 0.08}, "agreement": "The slab's 4 methods with dispersion agree on the sign, and span 0.17 eV, or 142% of r²SCAN+rVV10's value. RPBE, without dispersion, has the same sign as r²SCAN+rVV10.", "zero_point_term_to_add_eV": {"r²SCAN+rVV10": 0.01}}, {"quantity": "reaction energy before anything leaves", "definition": "The energy of the path's end less that of the reactants apart.", "eV": {"r²SCAN+rVV10": -0.52, "HSE06-D3(BJ)": -0.47, "rev-vdW-DF2": -0.22, "RPBE": 0.68, "ωB97M-V": -0.52}, "agreement": "The slab's 4 methods with dispersion agree on the sign, and span 0.30 eV, or 58% of r²SCAN+rVV10's value. RPBE, without dispersion, has the opposite sign to r²SCAN+rVV10.", "zero_point_term_to_add_eV": {"r²SCAN+rVV10": 0.03}}, {"quantity": "desorption energy of what leaves", "definition": "The energy of the products apart less that of the path's end. It includes the surface's relaxation afterwards, and no barrier to it was searched for.", "eV": {"r²SCAN+rVV10": 0.64, "HSE06-D3(BJ)": 0.69, "rev-vdW-DF2": 0.47, "RPBE": -0.26, "ωB97M-V": 0.6}, "agreement": "The slab's 4 methods with dispersion agree on the sign, and span 0.22 eV, or 34% of r²SCAN+rVV10's value. RPBE, without dispersion, has the opposite sign to r²SCAN+rVV10.", "zero_point_term_to_add_eV": {"r²SCAN+rVV10": -0.02}}], "rate_constants": {"about": "log₁₀ of rates in s⁻¹ over one saddle at one site, by harmonic transition-state theory. Each takes its method's energies, and r²SCAN+rVV10's quantum vibrations of the atoms that the zero-point terms cover, with those under 50 cm⁻¹ raised to that. The spread is that of the methods with dispersion. It isn't the whole error, since tunnelling, other paths, anharmonic motion and the other atoms' entropy are left out. None is given where a barrier is too low for the theory, or from a molecule that the method binds by under 3kT. They haven't been checked against measurements, and aren't rates of growth or etching.", "tables": [{"of": "From the gas over saddle 2. It's for a free site and an ideal gas at 1 Torr, and holds while adsorbed molecules mostly desorb again. None is given where they would mostly fill the site. The products lie above this saddle, so the whole step can be far slower.", "rates": [{"celsius": 150, "log10_per_second": {"r²SCAN+rVV10": 2.9, "HSE06-D3(BJ)": 2.1, "rev-vdW-DF2": -0.3, "RPBE": -11.7, "ωB97M-V": 2.6}, "spread_in_decades": 3.2}, {"celsius": 250, "log10_per_second": {"r²SCAN+rVV10": 2.4, "HSE06-D3(BJ)": 1.7, "rev-vdW-DF2": -0.2, "RPBE": -9.5, "ωB97M-V": 2.2}, "spread_in_decades": 2.6}, {"celsius": 350, "log10_per_second": {"r²SCAN+rVV10": 2.0, "HSE06-D3(BJ)": 1.5, "rev-vdW-DF2": -0.1, "RPBE": -7.9, "ωB97M-V": 1.9}, "spread_in_decades": 2.1}]}, {"of": "From the adsorbed complex over saddle 2. The molecule can desorb instead, so this doesn't rank gases by how readily they react. The products lie above this saddle, so the whole step can be far slower.", "rates": [{"celsius": 150, "log10_per_second": {"r²SCAN+rVV10": 6.3, "HSE06-D3(BJ)": 8.8, "rev-vdW-DF2": 7.9, "RPBE": null, "ωB97M-V": 6.2}, "spread_in_decades": 2.6}, {"celsius": 250, "log10_per_second": {"r²SCAN+rVV10": 7.6, "HSE06-D3(BJ)": 9.6, "rev-vdW-DF2": 8.8, "RPBE": null, "ωB97M-V": 7.5}, "spread_in_decades": 2.1}, {"celsius": 350, "log10_per_second": {"r²SCAN+rVV10": 8.5, "HSE06-D3(BJ)": 10.1, "rev-vdW-DF2": 9.5, "RPBE": null, "ωB97M-V": 8.3}, "spread_in_decades": 1.8}]}, {"of": "Backwards from the path's end over saddle 2. The molecule can desorb instead, so this doesn't rank gases by how readily they react.", "rates": [{"celsius": 150, "log10_per_second": {"r²SCAN+rVV10": 9.2, "HSE06-D3(BJ)": 9.0, "rev-vdW-DF2": 9.6, "RPBE": null, "ωB97M-V": 9.0}, "spread_in_decades": 0.6}, {"celsius": 250, "log10_per_second": {"r²SCAN+rVV10": 9.7, "HSE06-D3(BJ)": 9.5, "rev-vdW-DF2": 10.0, "RPBE": null, "ωB97M-V": 9.5}, "spread_in_decades": 0.5}, {"celsius": 350, "log10_per_second": {"r²SCAN+rVV10": 10.1, "HSE06-D3(BJ)": 9.9, "rev-vdW-DF2": 10.3, "RPBE": null, "ωB97M-V": 9.9}, "spread_in_decades": 0.4}]}]}, "notes": ["Where two minima follow each other on the path, the saddle between them wasn't located. They can differ in conformation or in bonding."], "states": {"about": "All of these are r²SCAN+rVV10's, unless a key names another method. An atom's number is its place in the cell, and a bonded neighbour is any atom within about 1.3 times the sum of the covalent radii, which at a saddle can be a mere contact. Energies count from the surface before the step, with any arriving gas far away. An imaginary wavenumber is from DFT's curvature along a direction that the optimiser's model gave, so its size is a lower limit. A slab's gap and edges are those of the whole thin slab at its k-points, surface states and underside included, so they aren't the material's own. Where a molecule has no bound empty level, its LUMO is a state of its box. The dipole is the whole cell's, and is positive where its positive end is on top.", "in_order": [{"state": "the surface before the step", "is": "a minimum", "bonded_neighbours_Å": {"Sc23": "F70 1.92, F97 1.98, F98 1.99, F99 1.99, F92 1.99", "F112": "Sc24 1.83"}, "bader_charges_e": {"Sc23": 2.27, "F112": -0.69}, "gap_eV": {"r²SCAN+rVV10": 5.96, "HSE06-D3(BJ)": 7.66}, "band_edges_from_the_vacuum_eV": {"r²SCAN+rVV10": {"highest_filled": -10.08, "lowest_empty": -4.12}, "HSE06-D3(BJ)": {"highest_filled": -11.18, "lowest_empty": -3.52}}, "dipole_e_Å": 0.01}, {"state": "the arriving gas", "is": "a molecule of GeCl₄", "lengths_Å": {"Ge121–Cl124": 2.11}, "bonded_neighbours_Å": {"Ge121": "Cl125 2.11, Cl123 2.11, Cl124 2.11, Cl122 2.11", "Cl124": "Ge121 2.11"}, "bader_charges_e": {"Ge121": 1.98, "Cl124": -0.49}, "homo_lumo_gap_eV": {"r²SCAN+rVV10": 5.29, "HSE06-D3(BJ)": 6.33}}, {"state": "the adsorbed complex", "is": "a minimum off the path, the lowest that was found with the gas whole, which may lie at another site", "energy_eV": -0.85, "lengths_Å": {"Ge121–Cl124": 2.28, "Ge121–F111": 1.88, "Cl124–Sc25": 2.66}, "bonded_neighbours_Å": {"Sc25": "F76 1.95, F101 1.98, F102 2.01, F103 2.04, F96 2.05, Cl124 2.66", "F111": "Ge121 1.88, Sc22 2.12", "Ge121": "F111 1.88, Cl125 2.10, Cl122 2.21, Cl123 2.27, Cl124 2.28", "Cl124": "Ge121 2.28, Sc25 2.66"}, "bader_charges_e": {"Sc25": 2.26, "F111": -0.75, "Ge121": 2.08, "Cl124": -0.54, "sum over the atoms from the gas": 0.03}, "gap_eV": {"r²SCAN+rVV10": 3.7, "HSE06-D3(BJ)": 4.76}, "dipole_e_Å": 0.58, "other_bonds_since_the_reactants": "Sc23–Cl123, Sc25–Cl124, Sc26–Cl122, Sc29–F113 and F111–Ge121 formed"}, {"state": "the path's start", "is": "a minimum", "energy_eV": -0.65, "lengths_Å": {"Cl124–Sc23": 2.79, "Ge121–F112": 3.24, "Ge121–Cl124": 2.18}}, {"state": "saddle 1", "is": "a saddle", "energy_eV": -0.61, "lengths_Å": {"Cl124–Sc23": 2.86, "Ge121–F112": 2.45, "Ge121–Cl124": 2.18}, "angles_deg": {"Ge121–Cl124–Sc23": 135, "Cl124–Ge121–F112": 78}, "imaginary_wavenumber_per_cm": 38, "bonded_neighbours_Å": {"Sc23": "F70 1.94, F92 1.99, F97 2.00, F98 2.00, F99 2.01, Cl124 2.86", "F112": "Sc24 1.90", "Ge121": "Cl125 2.11, Cl123 2.12, Cl122 2.18, Cl124 2.18", "Cl124": "Ge121 2.18, Sc23 2.86"}, "bader_charges_e": {"Sc23": 2.26, "F112": -0.75, "Ge121": 2.01, "Cl124": -0.51}, "gap_eV": {"r²SCAN+rVV10": 3.87, "HSE06-D3(BJ)": 4.92}, "dipole_e_Å": 0.33, "other_bonds_since_the_reactants": "Sc21–Cl122 formed"}, {"state": "intermediate 1", "is": "a minimum", "energy_eV": -0.64, "lengths_Å": {"Cl124–Sc23": 2.77, "Ge121–F112": 2.04, "Ge121–Cl124": 2.23}, "other_bonds_since_the_reactants": "Sc21–Cl122 formed"}, {"state": "intermediate 2", "is": "a minimum", "energy_eV": -0.54, "lengths_Å": {"Cl124–Sc23": 2.7, "Ge121–F112": 1.9, "Ge121–Cl124": 2.31}, "other_bonds_since_the_reactants": "Sc21–Cl122 formed"}, {"state": "saddle 2", "is": "a saddle", "energy_eV": -0.3, "lengths_Å": {"Cl124–Sc23": 2.53, "Ge121–F112": 1.86, "Ge121–Cl124": 2.56}, "angles_deg": {"Ge121–Cl124–Sc23": 121, "Cl124–Ge121–F112": 77}, "imaginary_wavenumber_per_cm": 17, "bonded_neighbours_Å": {"Sc23": "F98 2.01, F97 2.01, F70 2.01, F92 2.02, F99 2.07, Cl124 2.53", "F112": "Ge121 1.86, Sc24 2.05", "Ge121": "F112 1.86, Cl125 2.10, Cl123 2.12, Cl122 2.18, Cl124 2.56", "Cl124": "Sc23 2.53, Ge121 2.56"}, "bader_charges_e": {"Sc23": 2.25, "F112": -0.75, "Ge121": 2.08, "Cl124": -0.63}, "gap_eV": {"r²SCAN+rVV10": 3.87, "HSE06-D3(BJ)": 4.9}, "dipole_e_Å": 0.14}, {"state": "the path's end", "is": "a minimum", "energy_eV": -0.52, "lengths_Å": {"Cl124–Sc23": 2.36, "Ge121–F112": 1.79, "Ge121–Cl124": 3.87}, "bonded_neighbours_Å": {"Sc23": "F97 2.02, F98 2.03, F92 2.04, F70 2.07, F99 2.11, Cl124 2.36", "F112": "Ge121 1.79, Sc24 2.13", "Ge121": "F112 1.79, Cl125 2.08, Cl123 2.08, Cl122 2.10", "Cl124": "Sc23 2.36"}, "bader_charges_e": {"Sc23": 2.22, "F112": -0.74, "Ge121": 2.12, "Cl124": -0.7}, "gap_eV": {"r²SCAN+rVV10": 3.41, "HSE06-D3(BJ)": 4.42}, "dipole_e_Å": 0.55}, {"state": "the surface after the step", "is": "a minimum", "lengths_Å": {"Cl124–Sc23": 2.66}, "bonded_neighbours_Å": {"Sc23": "F70 1.98, F98 2.00, F92 2.00, F97 2.05, F99 2.08, Cl124 2.66", "Cl124": "Sc24 2.51, Sc23 2.66"}, "bader_charges_e": {"Sc23": 2.26, "Cl124": -0.7}, "gap_eV": {"r²SCAN+rVV10": 4.98, "HSE06-D3(BJ)": 6.32}, "band_edges_from_the_vacuum_eV": {"r²SCAN+rVV10": {"highest_filled": -8.9, "lowest_empty": -3.92}, "HSE06-D3(BJ)": {"highest_filled": -9.61, "lowest_empty": -3.29}}, "dipole_e_Å": 0.19, "other_bonds_since_the_reactants": "Sc24–Cl124 formed"}, {"state": "the leaving gas", "is": "a molecule of GeCl₃F", "lengths_Å": {"Ge121–F112": 1.71}, "bonded_neighbours_Å": {"F112": "Ge121 1.71", "Ge121": "F112 1.71, Cl125 2.10, Cl123 2.10, Cl122 2.10"}, "bader_charges_e": {"F112": -0.69, "Ge121": 2.17}, "homo_lumo_gap_eV": {"r²SCAN+rVV10": 5.62, "HSE06-D3(BJ)": 6.67}}]}, "structures": {"about": "Positions in Å of the reacting groups and the atoms that hold them, with the vacuum along +z. The minima and saddles are r²SCAN+rVV10's. The slab is periodic in its plane, so two bonded atoms may be printed a cell apart.", "the path's start": "Sc21 11.44 -3.82 15.91; Sc23 8.93 1.23 15.93; Sc24 7.63 -2.54 16.32; F70 8.79 1.46 14.00; F92 10.82 0.61 15.85; F97 9.56 3.10 16.25; F98 7.06 1.85 16.28; F99 8.28 -0.66 15.86; F112 7.73 -2.21 18.14; Ge121 9.92 -0.72 20.01; Cl122 10.76 -2.44 19.09; Cl123 11.37 0.23 21.19; Cl124 9.14 0.82 18.68; Cl125 8.29 -1.30 21.20", "saddle 1": "Sc21 11.41 -3.80 15.95; Sc23 8.91 1.23 15.93; Sc24 7.62 -2.54 16.22; F70 8.78 1.49 14.00; F92 10.81 0.63 15.86; F97 9.54 3.09 16.28; F98 7.05 1.85 16.32; F99 8.22 -0.65 15.76; F112 8.16 -2.24 18.02; Ge121 9.80 -1.43 19.64; Cl122 10.90 -3.06 18.68; Cl123 11.27 -0.71 20.99; Cl124 9.21 0.42 18.65; Cl125 8.27 -2.17 20.88", "saddle 2": "Sc21 11.45 -3.81 15.94; Sc23 8.86 1.22 16.06; Sc24 7.62 -2.56 16.13; F70 8.98 1.38 14.06; F92 10.76 0.56 16.20; F97 9.51 3.11 16.28; F98 6.97 1.89 15.96; F99 8.24 -0.72 15.69; F112 7.73 -2.02 18.10; Ge121 8.95 -1.63 19.44; Cl122 9.35 -3.77 19.54; Cl123 10.97 -0.98 19.33; Cl124 8.38 0.68 18.48; Cl125 7.82 -1.20 21.16", "the path's end": "Sc21 11.45 -3.82 15.91; Sc23 8.88 1.24 16.11; Sc24 7.63 -2.55 16.13; F70 8.91 1.36 14.04; F92 10.81 0.60 15.99; F97 9.54 3.16 16.17; F98 6.97 1.90 15.94; F99 8.24 -0.73 15.75; F112 7.81 -2.41 18.25; Ge121 8.94 -2.86 19.56; Cl122 9.07 -4.94 19.33; Cl123 10.76 -1.93 19.16; Cl124 8.65 0.83 18.42; Cl125 7.97 -2.21 21.28"}, "run_times": ["search for a molecule's low forms with the learned potential OrbMol-v2, 2 runs (5 atoms): 9 to 12 s each on 8 vCPUs (AMD EPYC).", "search for the step's paths with the learned potential PET-MAD and D3(BJ) (125 atoms): 3,506 s on 16 vCPUs (AMD EPYC).", "r²SCAN+rVV10 relaxation, with the learned potential PET-MAD choosing the steps, 12 runs (120 to 125 atoms): 53 to 157 s each on 16 vCPUs (AMD EPYC, Intel Xeon).", "r²SCAN+rVV10 single point, with a search for lower electronic states, 18 runs (120 to 125 atoms): 87 to 400 s each on 16 vCPUs (AMD EPYC, AMD EPYC 9755, Intel Xeon, Intel Xeon 6975P-C).", "r²SCAN+rVV10 relaxation of a molecule in the DFT code, with the learned potential PET-MAD choosing the steps, 3 runs (5 atoms): 14 to 40 s each on 8 vCPUs (AMD EPYC, Intel Xeon).", "r²SCAN+rVV10 single point of a molecule in the DFT code, with a search for lower electronic states, 5 runs (5 atoms): 28 to 42 s each on 8 vCPUs (AMD EPYC, AMD EPYC 9755, Intel Xeon).", "r²SCAN+rVV10 search for saddles and their ends in the DFT code, with the learned potential PET-MAD choosing the steps, 2 runs (125 atoms): 1,220 to 2,394 s each on 16 vCPUs (AMD EPYC, Intel Xeon).", "rev-vdW-DF2 single point of a molecule in the DFT code, with a search for lower electronic states, 4 runs (5 atoms): 21 to 37 s each on 8 vCPUs (AMD EPYC).", "RPBE single point of a molecule in the DFT code, with a search for lower electronic states, 4 runs (5 atoms): 10 to 23 s each on 8 vCPUs (AMD EPYC, AMD EPYC 9755, Intel Xeon).", "HSE06-D3(BJ) single point of a molecule in the DFT code, with a search for lower electronic states, 2 runs (5 atoms): 28 to 38 s each on 8 vCPUs (AMD EPYC).", "ωB97M-V single point of a molecule in the DFT code, with a search for lower electronic states, 2 runs (5 atoms): 81 to 128 s each on 8 vCPUs (AMD EPYC).", "rev-vdW-DF2 single point, with a search for lower electronic states, 3 runs (120 atoms): 55 to 143 s each on 16 vCPUs (AMD EPYC).", "RPBE single point, with a search for lower electronic states, 3 runs (120 atoms): 38 to 126 s each on 16 vCPUs (AMD EPYC, Intel Xeon).", "HSE06-D3(BJ) single point, with a search for lower electronic states (120 atoms): 1,115 s on 16 vCPUs (Intel Xeon).", "ωB97M-V single point, with a search for lower electronic states (120 atoms): 3,091 s on 16 vCPUs (Intel Xeon).", "rev-vdW-DF2 single points on 5 structures in the DFT code, with a search for lower electronic states (125 atoms): 390 s on 16 vCPUs (AMD EPYC).", "RPBE single points on 5 structures in the DFT code, with a search for lower electronic states (125 atoms): 331 s on 16 vCPUs (Intel Xeon).", "HSE06-D3(BJ) single points on 5 structures in the DFT code, with a search for lower electronic states (125 atoms): 97 s on one H100.", "ωB97M-V single points on 5 structures in the DFT code, with a search for lower electronic states (125 atoms): 260 s on one H100.", "r²SCAN+rVV10 force constants by finite differences in the DFT code, 6 runs (120 to 125 atoms): 833 to 1,797 s each on 16 vCPUs (AMD EPYC, AMD EPYC 9755, Intel Xeon, Intel Xeon 6975P-C).", "r²SCAN+rVV10 force constants by finite differences in the DFT code, 2 runs (5 atoms): 102 to 145 s each on 8 vCPUs (AMD EPYC, AMD EPYC 9755).", "search for bound states with the learned potential PET-MAD and D3(BJ) (125 atoms): 383 s on 16 vCPUs (AMD EPYC).", "HSE06-D3(BJ) single point, with a search for lower electronic states (120 atoms): 24 s on one H100.", "ωB97M-V single point, with a search for lower electronic states, 2 runs (120 atoms): 54 to 58 s each on one H200.", "search for low forms with the learned potential PET-MAD and D3(BJ) (120 atoms): 970 s on 16 vCPUs (AMD EPYC).", "HSE06-D3(BJ) single point, with a search for lower electronic states (120 atoms): 16 s on one H200.", "r²SCAN+rVV10 relaxation of a molecule in the DFT code, with the learned potential OrbMol-v2 choosing the steps, 2 runs (5 atoms): 15 to 29 s each on 16 vCPUs (AMD EPYC).", "HSE06-D3(BJ) single point of a molecule in the DFT code, with a search for lower electronic states, 2 runs (5 atoms): 8 to 9 s each on one H200.", "ωB97M-V single point of a molecule in the DFT code, with a search for lower electronic states, 2 runs (5 atoms): 12 to 21 s each on one H200."]}